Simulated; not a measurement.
{"formula": "Zr3Bi", "space_group": "P2_1/m", "property": "Bader charges", "method": {"name": "r²SCAN, with Bader's analysis of the density", "program": "our DFT code", "known_error": "In our tests on over 100 crystals, our DFT code's and VASP's mean charges of an element differed by 0.01 e in the median, and by about 0.3 e at most, in perchlorates, where our DFT code's match a calculation with all the electrons."}, "notes": ["Sites are numbered by element in the order of the structure's list, and are given only where an element's atoms differ by 0.05 e or more.", "A Bader charge is not an oxidation state: in a salt it's usually smaller, and in an alloy it also counts how the atoms share the space.", "Our own script averages the atoms' charges, and gives any maximum of the density on a bond between two like atoms of a non-metal or metalloid to those atoms.", "Electrons between the atoms, as in an electride, count as an atom's unless the density has a maximum there.", "The values leave out spin–orbit coupling."], "caution": "The crystal's structure or ground state is in some doubt; see the notes after the results.", "values": {"mean_charges_e": {"Zr": 0.46, "Bi": -1.39}, "charges_of_unlike_sites_e": {"Zr1": 0.36, "Zr2": 0.69, "Zr3": 0.35}, "mean_basin_volumes_Å3": {"Zr": 21.2, "Bi": 32.9}}, "structure": {"cell": {"a": 6.698, "b": 3.944, "c": 7.765, "beta": 109.84}, "sites": [["Zr", "2e", 0.0621, 0.25, 0.3762], ["Zr", "2e", 0.2995, 0.25, 0.8907], ["Zr", "2e", 0.5967, 0.25, 0.384], ["Bi", "2e", 0.7511, 0.25, 0.8295]], "relaxed_in": "r²SCAN", "starting_structure": "a calculated one from the Alexandria database"}, "ground_state": {"method": "r²SCAN", "program": "our DFT code", "energy_above_hull_meV_per_atom": 55, "magnetic_order": "none"}, "notes_on_the_results": {"notes": ["The remaining notes are on the crystal's structure and ground state.", "The crystal lies 55 meV per atom above another structure of this formula, one from the Materials Project in space group I-4."]}, "run_times": {"this_property": ["Our DFT code, r²SCAN single point with Bader charges (8 atoms, 480 k-points): 11 s on 16 vCPUs (AMD EPYC)."]}}